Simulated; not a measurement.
{"formula": "SrLaMnSnO6", "space_group": "P1", "property": "piezoelectric response", "method": {"name": "r²SCAN+U (U = 1.7 eV on Mn), from the Berry phases and stresses of strained cells, the Born charges and the vibrations at Γ, at 0 K, with those charges from Berry phases, and with the electronic permittivity in HSE06, in its magnetic order", "program": "dft", "known_error": "In our tests of r²SCAN on three crystals like wurtzite, d₃₃ was 2 to 20% from the measured one, and a soft crystal's coefficients, or those whose electrons' and atoms' parts largely cancel, can be much further off; none of those tests was on a magnet."}, "notes": ["Perturbation theory here doesn't take r²SCAN with spin, so the electronic permittivity, on which k² and g rest in part, is HSE06's. In our tests HSE06's electronic permittivity was 5% below the measured one in MnO, and 7 to 25% below PBEsol+U's in four oxides.", "The coefficients are the independent ones of one domain, in Voigt's notation, with x along a and y in the plane of a and b. e is for a held strain, and d for a free crystal. Both change sign in the inverted crystal.", "The values leave out spin–orbit coupling.", "The remaining notes are on the crystal's structure and ground state.", "In our tests on oxides, the gap in r²SCAN with a U missed measured ones by 0.5 eV on average, and was about as often too wide as too narrow.", "r²SCAN+U can choose the wrong magnetic order, or give one to a crystal that really has none.", "With a U, an order of the d orbitals can distort a crystal far more than it really does."], "caution": "The crystal's structure or ground state is in some doubt; see the notes after the results.", "structure": {"cell": {"a": 5.713, "b": 5.761, "c": 7.825, "alpha": 89.38, "beta": 89.6, "gamma": 86.27}, "sites": [["Sr", "1a", 0, 0, 0], ["Sr", "1a", 0.4937, 0.5571, 0.5018], ["La", "1a", 0.007, 0.0736, 0.5006], ["La", "1a", 0.5118, 0.4932, 0.0029], ["Mn", "1a", 0.0031, 0.5335, 0.2507], ["Mn", "1a", 0.5003, 0.0294, 0.752], ["Sn", "1a", 0.5024, 0.0269, 0.2519], ["Sn", "1a", 0.9996, 0.536, 0.7509], ["O", "1a", 0.0853, 0.547, 0.0091], ["O", "1a", 0.1976, 0.8096, 0.7095], ["O", "1a", 0.2226, 0.8342, 0.2926], ["O", "1a", 0.2753, 0.3218, 0.289], ["O", "1a", 0.284, 0.2998, 0.7089], ["O", "1a", 0.4324, 0.0579, 0.9928], ["O", "1a", 0.5854, 0.0141, 0.5105], ["O", "1a", 0.7011, 0.7521, 0.7968], ["O", "1a", 0.7178, 0.7298, 0.2085], ["O", "1a", 0.7686, 0.2383, 0.2153], ["O", "1a", 0.7869, 0.2708, 0.7899], ["O", "1a", 0.9311, 0.5114, 0.4916]], "relaxed_in": "r²SCAN+U (U = 1.7 eV on Mn)", "starting_structure": "a calculated one from the Alexandria database"}, "values": {"largest_longitudinal_e_C_per_m2": 0.46, "largest_longitudinal_d_pC_per_N": 2.2, "largest_shear_d_pC_per_N": 3.2, "size_of_hydrostatic_d_pC_per_N": 1.1, "largest_longitudinal_g_mV_m_per_N": 12.8, "largest_thickness_coupling_k2_percent": 0.5, "largest_shear_thickness_coupling_k2_percent": 0.4, "largest_clamped_film_e31f_C_per_m2": 0.39, "largest_harvesting_figure_GPa": 0.87, "e_C_per_m2": {"e11": 0.42, "e12": 0.15, "e13": -0.13, "e14": 0.14, "e15": -0.02, "e16": -0.1, "e21": -0.04, "e22": -0.1, "e23": -0.18, "e24": 0.01, "e25": -0.06, "e26": 0.08, "e31": 0.09, "e32": -0.05, "e33": -0.01, "e34": -0.01, "e35": 0.11, "e36": 0.01}, "d_pC_per_N": {"d11": 2.1, "d12": 0.3, "d13": -1.4, "d14": 1.4, "d15": 0.0, "d16": -0.8, "d21": 0.3, "d22": -0.2, "d23": -0.7, "d24": 0.1, "d25": -0.7, "d26": 1.5, "d31": 0.7, "d32": -0.4, "d33": -0.2, "d34": -0.2, "d35": 1.5, "d36": 0.1}}, "ground_state": {"method": "r²SCAN+U", "program": "dft", "energy_above_hull_meV_per_atom": 33, "magnetic_order": "ferromagnetic"}, "notes_on_the_results": {"notes": ["Elastic constants, with the atoms free and no field: C₁₁ = 258, C₁₂ = 102, C₁₃ = 118, C₂₂ = 221, C₂₃ = 93.9, C₃₃ = 276, C₄₄ = 86.6, C₅₅ = 82.0 and C₆₆ = 62.3 GPa, among others.", "The longitudinal e is largest in size along (x, y, z) = (−0.95, 0.32, 0.00), at −0.46 C/m². Of that, −0.15 comes from the electrons with the atoms held, and −0.31 from the atoms' shifts.", "A plate's most nearly longitudinal thickness vibration has a coupling k² of up to 0.5%, with the plate's normal along (x, y, z) = (0.96, −0.27, 0.05). Along it, the static permittivity with the cell held is 19.0, and the stiffness against stretching is 271 GPa. A shear thickness vibration's k² is up to 0.4%, with the normal along (x, y, z) = (0.58, −0.05, 0.81). Its motion is along (x, y, z) = (0.81, 0.27, −0.52), with an e of 0.22 C/m² in size and a stiffness at zero field of 72.1 GPa. The static permittivity along that normal is 20.2.", "In a film that its substrate holds in the plane, the transverse coefficient e₃₁,f, which is the charge on its faces for a stretch in the plane, is up to 0.39 C/m² in size, with the film's normal along (x, y, z) = (0.94, 0.32, 0.14). With that normal, e₃₁,f is −0.39 C/m² for a stretch along (x, y, z) = (−0.02, −0.35, 0.94), against +0.06 for one across that. Of the −0.39, −0.15 comes from the electrons with the atoms held, and −0.24 from the atoms' shifts, to which the vibration at 84 cm⁻¹ (58% La, 18% O and 18% Sr, by kinetic energy) gives −0.17. The harvesting figure e₃₁,f²/ε is up to 0.87 GPa, with the normal along (x, y, z) = (0.95, 0.29, 0.13), where the film's relative permittivity is 19.5.", "In size, the largest longitudinal d is 2.2 pC/N, along (x, y, z) = (0.99, −0.12, 0.10). The largest voltage coefficient g of a plate with electrodes on its faces, which is d over the free crystal's permittivity, both along its normal, is 12.8 mV m/N, along (x, y, z) = (0.99, −0.14, 0.08). The largest shear coefficient of any cut is 3.2 pC/N in size, with the field along (x, y, z) = (0.69, 0.00, 0.73), and the shear in a plane that contains the field. The hydrostatic coefficient, which is the polarisation that an equal pressure on all sides gives, is 1.1 pC/N in size.", "For comparison, the crystal was relaxed again and calculated wholly in PBEsol, with a U of 3.9 eV on Mn. Its volume there is 0.6% smaller. Its gap on the k-mesh is then 0.89 eV. That gives a largest longitudinal e of 0.46 C/m² and d of 2.3 pC/N. That relaxation, and any run in PBEsol with phonons or Berry phases, count in this record's times, but not in its values.", "The remaining notes are on the crystal's structure and ground state.", "The crystal's relaxation began in space group Pc with 20 atoms in the primitive cell, and didn't keep that symmetry.", "The gap depends on the magnetic order: on the k-points of the final runs in r²SCAN+U, an order with opposed spins at +3.6 meV per Mn has a gap about 0.6 eV wider than the given order's."]}, "run_times": {"this_property": ["r²SCAN+U finite-difference Γ-point phonons with their ground state (20 atoms, 96 k-points, spin-polarised): 32 min on 16 vCPUs (AMD EPYC).", "r²SCAN+U single point with Berry-phase polarisation, 134 runs (20 atoms, spin-polarised): from 45 s (245 k-points) to 98 s (180 k-points) on 16 vCPUs (AMD EPYC), summing to 2.6 h.", "HSE06 single point (20 atoms, 36 k-points, spin-polarised): 10 min on 16 vCPUs (AMD EPYC).", "HSE06 DFPT permittivity and Born charges with their ground state (20 atoms, 36 k-points, further k-points of its own for the field's response, spin-polarised): 11 min on 32 vCPUs (AMD EPYC).", "PBEsol+U single point, 5 runs (spin-polarised): from 18 s (40 atoms, 16 k-points) to 1.7 min (40 atoms, 96 k-points) on 16 vCPUs (AMD EPYC), summing to 4.5 min.", "PBEsol+U search for the lowest filling of the orbitals (40 atoms, 8 k-points, spin-polarised, light settings): 86 s on 4 vCPUs (AMD EPYC).", "PBEsol+U relaxation (40 atoms, 36 k-points, spin-polarised, 5 steps): 80 s on 16 vCPUs (AMD EPYC).", "PBEsol+U single point with band energies, 2 runs (20 atoms, 150 k-points, spin-polarised): 44 s (bands at 22 k-points) and 95 s (bands at 276 k-points) on 16 vCPUs (AMD EPYC).", "PBEsol+U DFPT Γ-point phonons, permittivity and Born charges with their ground state (20 atoms, 96 k-points, further k-points of its own for the field's response, spin-polarised): 12 min on 16 vCPUs (AMD EPYC).", "PBEsol+U single point with Berry-phase polarisation, 13 runs (20 atoms, 180 k-points, spin-polarised): 39 to 72 s each on 16 vCPUs (AMD EPYC), summing to 11 min.", "Together these used 67 vCPU-hours."]}}